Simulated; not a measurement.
{"formula": "Cs6K3GaSb4", "space_group": "P6_3/mmc", "property": "orbital make-up of the electronic states", "method": {"name": "r²SCAN+rVV10, with Löwdin's projections of the states", "program": "our DFT code", "known_error": "In our tests on 61 crystals, our DFT code and VASP agreed within 0.05 eV on a centre and 1 point on a share nine times in ten, but another choice of orbitals often changes a share by 10 to 60% of itself, and typically moves a centre by 0.1 eV, or by 0.3 for an early metal's d and 0.7 for a metal's p."}, "notes": ["Our DFT code projects the states on free atoms' orbitals, made orthogonal by Löwdin's method, and our own script averages over energy, so counts and shares are approximate.", "A shell's centre is the mean energy of the middle 80% of its filled states, over all its element's atoms, and its marks are the means around their 10% and 90% points. Its count includes its share of the bonds, so a formally empty shell has one too.", "Energies are from the valence-band top, and states are counted down to −17 eV. A shell may have gaps between its marks, so its centre is a mean and needn't be a level. Weight in a distant band can pull a mark far out, and the centre too.", "The shares of the highest filled and the lowest empty state are means over any states that are degenerate with them. Those within 0.3 eV can differ, since a flatter band nearby can outweigh that state.", "The empty d shell of Cs isn't projected on, so the other atoms' shares take in part of that weight.", "These states are calculated without spin–orbit coupling, which would split Cs 5p and Sb 5p.", "The remaining notes are on the crystal's structure and ground state.", "Without spin–orbit coupling, a narrow gap in r²SCAN+rVV10 of a compound of Sb, Te, Hg or Tl can be too wide as well as too narrow."], "caution": "Some of these results are doubtful; see the notes after them.", "values": {"filled_shells": {"Cs 5p": {"electrons_per_atom": 6.0, "centre_eV": -9.85, "lower_mark_eV": -10.3, "upper_mark_eV": -9.4}, "K 3p": {"electrons_per_atom": 6.0, "centre_eV": -14.76, "lower_mark_eV": -14.8, "upper_mark_eV": -14.6}, "Ga 4s": {"electrons_per_atom": 1.2, "centre_eV": -6.06, "lower_mark_eV": -9.0, "upper_mark_eV": -4.5}, "Ga 4p": {"electrons_per_atom": 2.1, "centre_eV": null, "lower_mark_eV": null, "upper_mark_eV": -1.1}, "Sb 5s": {"electrons_per_atom": 1.7, "centre_eV": -7.74, "lower_mark_eV": -8.9, "upper_mark_eV": -5.9}, "Sb 5p": {"electrons_per_atom": 4.5, "centre_eV": -0.7, "lower_mark_eV": -2.3, "upper_mark_eV": -0.2}}, "shares_within_0.3_eV_of_the_valence_band_top_percent": {"Sb 5p": 91, "the rest": 9}, "shares_within_0.3_eV_of_the_conduction_band_bottom_percent": {"Ga 4p": 16, "Sb 5p": 16, "Ga 4s": 10, "Sb 5s": 3, "the rest": 54}, "shares_of_the_highest_filled_state_percent": {"Sb 5p": 95, "the rest": 5}, "shares_of_the_lowest_empty_state_percent": {"Ga 4s": 21, "Sb 5p": 14, "Sb 5s": 3, "the rest": 62}}, "structure": {"cell": {"a": 10.93, "c": 11.45}, "sites": [["Cs", "12k", 0.2098, 0.4196, 0.5406], ["K", "6h", 0.1191, 0.2382, 0.25], ["Ga", "2c", "1/3", "2/3", 0.25], ["Sb", "2a", 0, 0, 0], ["Sb", "6h", 0.4731, 0.9462, 0.25]], "relaxed_in": "r²SCAN+rVV10", "starting_structure": "a measured one from the Crystallography Open Database"}, "ground_state": {"method": "r²SCAN+rVV10", "program": "our DFT code", "energy_above_hull_meV_per_atom": 0, "magnetic_order": "none"}, "notes_on_the_results": {"notes": ["Part of Ga 4p lies far down, among the s bands, which pull its lower mark down to −8.2 eV, and can pull its centre too, which comes out at −3.08 eV, so neither is given as a value.", "The highest energy at which Cs 5p holds most of the states is −9.31 eV, and the next band begins 0.45 eV above that. The highest energy at which K 3p holds most of the states is −14.61 eV, and the next band begins 4.05 eV above that.", "The rest of the states lies in shells that aren't named, such as most elements' outer s, or in no orbital, as between the atoms. At the conduction-band bottom it is so large that the named shells are a poor description. Most metals' empty p shells aren't projected on, so their neighbours' counts and shares take in part of that weight."]}, "run_times": {"this_property": ["Our DFT code, r²SCAN+rVV10 single point with density of states (28 atoms, 3×3×3 k-mesh, 180-point k-mesh for the density of states): 86 s on 16 vCPUs (AMD EPYC)."]}}